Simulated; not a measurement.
{"formula": "Ba2AgInTe5", "space_group": "Cmc2_1", "property": "band gap", "method": {"name": "HSE06, without phonons or spin–orbit coupling, but for the values that name the coupling", "program": "dft", "known_error": "In our tests on 80 compounds of Cu or Ag, HSE06 missed the measured gap by 0.35 eV on average, and was usually too narrow."}, "notes": ["HSE06's band edges were sought on its k-mesh, at points where the ground state's bands lie at or near their edges, and where its own levels pointed to a narrower gap. So a place that symmetry doesn't fix is usually taken from those bands, and is only rough.", "The change that spin–orbit coupling makes to the gap is from HSE06 made self-consistent with it.", "Coordinates of k are in the reciprocal axes of the conventional cell."], "structure": {"cell": {"a": 4.811, "b": 21.367, "c": 13.002}, "sites": [["Ag", "4a", 0, 0.2466, 0], ["Ba", "4a", 0, 0.0649, 0.3713], ["Ba", "4a", 0, 0.1548, 0.7189], ["In", "4a", 0, 0.4268, 0.5366], ["Te", "4a", 0, 0.0189, 0.1144], ["Te", "4a", 0, 0.2983, 0.5732], ["Te", "4a", 0, 0.318, 0.8092], ["Te", "4a", 0, 0.375, 0.0335], ["Te", "4a", 0, 0.4435, 0.3255]], "relaxed_in": "r²SCAN+rVV10", "starting_structure": "a calculated one from the Alexandria database"}, "values": {"band_gap_eV": 0.99, "gap_type": "direct", "valence_top_at": "near k = (0, 0.59, 0)", "conduction_bottom_at": "near k = (0, 0.59, 0)", "least_direct_gap_eV": 0.99, "band_gap_with_spin_orbit_eV": 0.88, "gap_type_with_spin_orbit": "indirect, but nearly direct", "least_direct_gap_with_spin_orbit_eV": 0.9}, "ground_state": {"method": "r²SCAN+rVV10", "program": "dft", "energy_above_hull_meV_per_atom": 81, "band_gap_eV": 0.55, "band_gap_with_spin_orbit_eV": 0.51, "magnetic_order": "none"}, "notes_on_the_results": {"notes": ["The valence bands are as high at the zone-boundary point k = (0, 1, 0), to within 0.01 eV."]}, "run_times": {"this_property": ["HSE06 single point with band energies, 2 runs (18 atoms): 33 s (10 k-points, bands at 3 k-points) and 48 s (24 k-points, bands at 4 k-points) on 32 vCPUs.", "HSE06 single point (18 atoms, 24 k-points): 42 s on 32 vCPUs (AMD EPYC).", "HSE06+SOC single point with band energies (18 atoms, 10 k-points, bands at 3 k-points): 3.1 min on 32 vCPUs (AMD EPYC).", "Together these used 2.7 vCPU-hours."]}}